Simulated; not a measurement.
{"formula": "BaP2TeO8", "space_group": "C2/m", "property": "spin–orbit splittings at the band edges", "method": {"name": "r²SCAN with spin–orbit coupling", "program": "dft", "known_error": "In our tests on 11 semiconductors with no atom heavier than tellurium, r²SCAN's split-off energies were typically 5% under the measured ones (in Carrier and Wei, arXiv:cond-mat/0403409), while its gaps are usually too narrow, and its spin splittings have had only one test against measurement (Sakano et al., arXiv:1205.3005)."}, "notes": ["The bands, and so the gap, were made self-consistent with spin–orbit coupling, with no atom moved.", "The crystal has an inversion, which with time reversal keeps every level twofold, so no band's spins are split.", "Coordinates of k are in the reciprocal axes of the conventional cell.", "The remaining notes are on the crystal's structure and ground state.", "The gap in r²SCAN is typically 20 to 30% too narrow, by our tests.", "With spin–orbit coupling a gap in r²SCAN is usually too narrow, so it needn't be nearer the real one than the gap without."], "structure": {"cell": {"a": 8.267, "b": 5.357, "c": 8.134, "beta": 94.53}, "sites": [["Ba", "2a", 0, 0, 0], ["P", "4i", 0.3751, 0, 0.7181], ["Te", "2c", 0, 0, 0.5], ["O", "4i", 0.2522, 0, 0.5657], ["O", "4i", 0.3077, 0, 0.8853], ["O", "8j", 0.0164, 0.2635, 0.2957]], "relaxed_in": "r²SCAN", "starting_structure": "a calculated one from the Open Quantum Materials Database"}, "values": {"r²SCAN_gap_without_the_coupling_eV": 3.42, "r²SCAN_gap_with_the_coupling_eV": 3.3, "valence_top_at": "near k = (0.02, 0.4, −0.5)", "conduction_bottom_at": "zone-boundary point k = (0.5, 0.5, −0.5)", "valence_spin_splitting_meV": 0, "valence_spin_splitting_coefficient_α_eV_Å": 0, "conduction_spin_splitting_meV": 0, "conduction_spin_splitting_coefficient_α_eV_Å": 0}, "ground_state": {"method": "r²SCAN", "program": "dft", "energy_above_hull_meV_per_atom": 49, "magnetic_order": "none"}, "notes_on_the_results": {"notes": ["Without the coupling, neither edge is a threefold level that lies clear of the other bands, so no split-off energy is given."]}, "run_times": {"this_property": ["r²SCAN+SOC single point with band energies (12 atoms, 48 k-points, with a search for the band edges over many further k-points): 13 s on 16 vCPUs (AMD EPYC)."]}}